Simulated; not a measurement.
{"formula": "Ni2FeGe", "space_group": "F-43m", "property": "band gap", "method": {"name": "HSE06, without phonons or spin–orbit coupling", "program": "dft", "known_error": "In our tests HSE06 closed several narrow gaps, of up to 0.3 eV, and an optical one of 0.75 eV. A zero can also be false where the real crystal has a lower symmetry."}, "notes": ["The remaining notes are on the crystal's structure and ground state.", "r²SCAN puts the magnetic metals Cr, Fe and Co too low in energy beside many of their compounds, so one that has been made can seem unstable, most of all where that element is among its competing phases.", "r²SCAN can give a metal moments that are too large, or that the real one lacks, and can choose the wrong order."], "structure": {"cell": {"a": 5.684}, "sites": [["Ni", "4a", 0, 0, 0], ["Ni", "4c", 0.25, 0.25, 0.25], ["Fe", "4b", 0.5, 0.5, 0.5], ["Ge", "4d", 0.75, 0.75, 0.75]], "relaxed_in": "r²SCAN", "starting_structure": "a calculated one from the Open Quantum Materials Database"}, "values": {"band_gap_eV": 0.0}, "ground_state": {"method": "r²SCAN", "program": "dft", "energy_above_hull_meV_per_atom": 111, "band_gap_eV": 0.0, "magnetic_order": "ferromagnetic"}, "notes_on_the_results": {"notes": ["Neither spin has a gap at the Fermi level in HSE06.", "The remaining notes are on the crystal's structure and ground state.", "Another structure of this formula, one built by analogy with a form of Co₂FeGe, in space group Fm-3m, lies 50 meV per atom below the crystal."]}, "run_times": {"this_property": ["HSE06 single point with band energies (4 atoms, 7×7×7 k-mesh, bands at 7 k-points, spin-polarised): 20 s on 16 vCPUs (Intel Xeon).", "HSE06 single point (4 atoms, 7×7×7 k-mesh, spin-polarised): 17 s on 16 vCPUs (Intel Xeon).", "Together these used 9.9 vCPU-minutes."]}}